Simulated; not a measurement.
{"material": "ZnO/Mg₀.₂₅Zn₀.₇₅O on ZnO(0001)", "family": "junctions of wurtzite nitrides and oxides", "design": {"substrate": "ZnO", "face": "0001", "first": "ZnO", "second": "Mg0.25Zn0.75O"}, "junction": "ZnO/Mg₀.₂₅Zn₀.₇₅O on ZnO(0001)", "substrate": "ZnO", "face": "0001", "method": "VASP. Each layer is strained to the substrate's lattice and relaxed in r²SCAN+rVV10. Its band edges are HSE06's, plus the shift that spin–orbit coupling gives the valence edge in r²SCAN. A superlattice of the two, relaxed in r²SCAN, lines them up. An alloy's conduction edge is the centre of its lowest unfolded valley.", "check_against_measurements": {"summary": "Against ten measured wurtzite junctions, all with GaN or ZnO as one side, changes in the barrier for holes were worse than predicting none. That comes from ScAlN on GaN, which missed a second-hand value (Jin et al., 2020, as quoted by Lonergan et al., 2026) by 0.79 eV. Our DFT code gives the same barrier within 0.01, and the cause is unchecked. Scandium was left out of these rules after that was seen. The other nine missed by 0.07 on average, where their measured barriers average only 0.11 and none is over 0.25, so they miss the bar too. Of four barriers for electrons, two came out at about half the measured value, and one at over twice it. Larger barriers are unchecked, and the gaps weren't scored.", "properties": {"barrier for electrons": {"bar": "missed, with only four measured junctions against the six needed, which were 0.18 eV off on barriers that average 0.33", "least_change_taken_as_resolved": "0.35 eV"}, "barrier for holes": {"bar": "missed, with an error in a change of 0.25 eV, or 0.09 without one junction with scandium, where predicting no change has 0.17 and the bar is half of that", "least_change_taken_as_resolved": "0.35 eV"}}, "failed": {"barrier for holes, counting one junction with scandium, which was then left out of the family": "an error in a change of 0.25 eV, against a bar of 0.09 and 0.17 for predicting no change"}}, "limits": "The atoms are at rest and the interfaces abrupt. Each layer is taken as coherent and uniform, whether or not it could be grown so. This method's gaps are mostly too small, by up to about 0.3 eV in cubic III–V compounds, 0.5 in cubic II–VI ones and 0.9 in ZnO, so it can close a narrow gap that is really open. On this polar face the layers' polarisation gives them fields. The barriers are the steps at the interfaces, without those. An alloy's small cell can split its top valence bands without any strain, which lifts its valence edge. The small cell also mixes the valleys, so the conduction edge can lie 0.3 eV above the cell's lowest level, and is then uncertain by about 0.1. The line-up is the mean over two cuts of the alloy's cell, of which the first is shown.", "definition": "A barrier is the step in energy that a carrier meets in passing from the first layer into the second, as the mean of the superlattice's two interfaces. For electrons it is the second layer's conduction edge less the first's, and for holes the first layer's valence edge less the second's.", "barriers_eV": {"HSE06": {"electrons": 0.335, "holes": 0.226}, "HSE06 with spin–orbit coupling": {"electrons": 0.335, "holes": 0.23}}, "alignment_as_calculated": "of type I, with both carriers in the first layer, though its smaller barrier is near enough to zero for the method's error to change the type", "fields_along_0001_in_the_superlattices_layers_MV_per_cm": [-0.7, 1.0], "first_layer": {"material": "ZnO", "cell": "four atoms", "unstrained_a_by_Vegards_law_A": 3.228, "mean_strain_in_plane_percent": 0.0, "strain_along_growth_axis_percent": -0.02, "mean_tensile_stress_in_plane_GPa": -0.1, "mean_bond_lengths_A": {"Zn–O": 1.97}, "band_gap_eV": {"HSE06": 2.491, "HSE06 with spin–orbit coupling": 2.472}, "HSE06_valleys_above_conduction_edge_eV": {"Γ": [-0.0], "U": [4.82, 4.82, 4.82], "M": [5.35, 5.35, 5.35], "K": [6.86]}, "r2SCAN_splitting_of_top_two_valence_bands_eV": 0.036, "structure_before_relaxing": {"cell_A": [[3.228, 0.0, 0.0], [-1.614, 2.796, 0.0], [0.0, 0.0, 5.214]], "symbols": ["Zn", "O", "Zn", "O"], "positions_A": [[0.0, 1.864, 1.304], [0.0, 1.864, 3.259], [1.614, 0.932, 3.91], [1.614, 0.932, 0.652]]}, "structure_after_relaxing": {"cell_A": [[3.228, 0.0, 0.0], [-1.614, 2.796, 0.0], [0.0, 0.0, 5.213]], "symbols": ["Zn", "O", "Zn", "O"], "positions_A": [[0.0, 1.864, 1.293], [-0.0, 1.864, 3.268], [1.614, 0.932, 3.899], [1.614, 0.932, 0.662]]}}, "second_layer": {"material": "Mg0.25Zn0.75O", "cell": "one special quasirandom structure of 32 atoms", "unstrained_a_by_Vegards_law_A": 3.23, "mean_strain_in_plane_percent": -0.06, "strain_along_growth_axis_percent": -0.29, "mean_tensile_stress_in_plane_GPa": -0.7, "mean_bond_lengths_A": {"Mg–O": 1.957, "Zn–O": 1.971}, "band_gap_eV": {"HSE06": 3.053, "HSE06 with spin–orbit coupling": 3.037}, "HSE06_valleys_above_conduction_edge_eV": {"Γ": [0.0], "U": [4.53, 4.56, 4.56], "M": [5.15, 5.17, 5.17], "K": [6.22]}, "r2SCAN_splitting_of_top_two_valence_bands_by_strain_and_the_cells_low_symmetry_eV": 0.036, "structure_before_relaxing": {"cell_A": [[6.456, 0.0, 0.0], [-3.228, 5.591, 0.0], [0.0, 0.0, 10.424]], "symbols": ["Mg", "O", "Zn", "O", "Zn", "O", "Zn", "O", "Zn", "O", "Mg", "O", "Zn", "O", "Zn", "O", "Zn", "O", "Zn", "O", "Mg", "O", "Zn", "O", "Zn", "O", "Zn", "O", "Mg", "O", "Zn", "O"], "positions_A": [[0.0, 1.864, 1.303], [0.0, 1.864, 3.257], [1.614, 0.932, 3.909], [1.614, 0.932, 0.651], [0.0, 1.864, 6.515], [0.0, 1.864, 8.469], [1.614, 0.932, 9.121], [1.614, 0.932, 5.863], [-1.614, 4.659, 1.303], [-1.614, 4.659, 3.257], [0.0, 3.727, 3.909], [0.0, 3.727, 0.651], [-1.614, 4.659, 6.515], [-1.614, 4.659, 8.469], [0.0, 3.727, 9.121], [0.0, 3.727, 5.863], [3.228, 1.864, 1.303], [3.228, 1.864, 3.257], [4.842, 0.932, 3.909], [4.842, 0.932, 0.651], [3.228, 1.864, 6.515], [3.228, 1.864, 8.469], [4.842, 0.932, 9.121], [4.842, 0.932, 5.863], [1.614, 4.659, 1.303], [1.614, 4.659, 3.257], [3.228, 3.727, 3.909], [3.228, 3.727, 0.651], [1.614, 4.659, 6.515], [1.614, 4.659, 8.469], [3.228, 3.727, 9.121], [3.228, 3.727, 5.863]]}, "structure_after_relaxing": {"cell_A": [[6.456, 0.0, 0.0], [-3.228, 5.591, 0.0], [0.0, 0.0, 10.389]], "symbols": ["Mg", "O", "Zn", "O", "Zn", "O", "Zn", "O", "Zn", "O", "Mg", "O", "Zn", "O", "Zn", "O", "Zn", "O", "Zn", "O", "Mg", "O", "Zn", "O", "Zn", "O", "Zn", "O", "Mg", "O", "Zn", "O"], "positions_A": [[0.0, 1.861, 1.27], [0.0, 1.881, 3.233], [1.59, 0.932, 3.888], [1.609, 0.937, 0.662], [-0.012, 1.868, 6.485], [-0.001, 1.864, 8.47], [1.626, 0.927, 9.076], [1.613, 0.934, 5.867], [-1.611, 4.668, 1.282], [-1.606, 4.66, 3.261], [-0.003, 3.726, 3.876], [0.004, 3.722, 0.678], [-1.618, 4.647, 6.472], [-1.613, 4.651, 8.456], [0.01, 3.737, 9.089], [0.011, 3.732, 5.841], [3.227, 1.85, 1.296], [3.226, 1.862, 3.278], [4.864, 0.94, 3.889], [4.847, 0.936, 0.666], [3.23, 1.865, 6.461], [3.229, 1.86, 8.428], [4.83, 0.922, 9.082], [4.835, 0.928, 5.866], [1.615, 4.669, 1.293], [1.606, 4.661, 3.275], [3.234, 3.742, 3.883], [3.227, 3.722, 0.67], [1.617, 4.661, 6.468], [1.619, 4.655, 8.435], [3.225, 3.716, 9.085], [3.218, 3.721, 5.862]]}}, "superlattice_before_relaxing": {"cell_A": [[6.456, 0.0, 0.0], [-3.228, 5.591, 0.0], [0.0, 0.0, 31.223]], "symbols": ["Zn", "O", "Zn", "O", "Zn", "O", "Zn", "O", "Zn", "O", "Zn", "O", "Zn", "O", "Zn", "O", "Zn", "O", "Zn", "O", "Zn", "O", "Zn", "O", "Zn", "O", "Zn", "O", "Zn", "O", "Zn", "O", "Zn", "O", "Zn", "O", "Zn", "O", "Zn", "O", "Zn", "O", "Zn", "O", "Zn", "O", "Zn", "O", "Mg", "O", "Zn", "O", "Zn", "O", "Zn", "O", "Zn", "O", "Mg", "O", "Zn", "O", "Zn", "O", "Zn", "O", "Zn", "O", "Mg", "O", "Zn", "O", "Zn", "O", "Zn", "O", "Mg", "O", "Zn", "O", "Mg", "O", "Zn", "O", "Zn", "O", "Mg", "O", "Zn", "O", "Zn", "O", "Zn", "O", "Zn", "O"], "positions_A": [[0.0, 1.864, 1.293], [-0.0, 1.864, 3.268], [1.614, 0.932, 3.899], [1.614, 0.932, 0.662], [0.0, 1.864, 6.506], [-0.0, 1.864, 8.481], [1.614, 0.932, 9.112], [1.614, 0.932, 5.875], [0.0, 1.864, 11.719], [-0.0, 1.864, 13.694], [1.614, 0.932, 14.325], [1.614, 0.932, 11.088], [-1.614, 4.659, 1.293], [-1.614, 4.659, 3.268], [-0.0, 3.727, 3.899], [0.0, 3.727, 0.662], [-1.614, 4.659, 6.506], [-1.614, 4.659, 8.481], [-0.0, 3.727, 9.112], [0.0, 3.727, 5.875], [-1.614, 4.659, 11.719], [-1.614, 4.659, 13.694], [-0.0, 3.727, 14.325], [0.0, 3.727, 11.088], [3.228, 1.864, 1.293], [3.228, 1.864, 3.268], [4.842, 0.932, 3.899], [4.842, 0.932, 0.662], [3.228, 1.864, 6.506], [3.228, 1.864, 8.481], [4.842, 0.932, 9.112], [4.842, 0.932, 5.875], [3.228, 1.864, 11.719], [3.228, 1.864, 13.694], [4.842, 0.932, 14.325], [4.842, 0.932, 11.088], [1.614, 4.659, 1.293], [1.614, 4.659, 3.268], [3.228, 3.727, 3.899], [3.228, 3.727, 0.662], [1.614, 4.659, 6.506], [1.614, 4.659, 8.481], [3.228, 3.727, 9.112], [3.228, 3.727, 5.875], [1.614, 4.659, 11.719], [1.614, 4.659, 13.694], [3.228, 3.727, 14.325], [3.228, 3.727, 11.088], [0.0, 1.861, 16.909], [0.0, 1.881, 18.872], [1.59, 0.932, 19.527], [1.609, 0.937, 16.301], [-0.012, 1.868, 22.124], [-0.001, 1.864, 24.109], [1.626, 0.927, 24.715], [1.613, 0.934, 21.506], [-1.611, 4.668, 16.921], [-1.606, 4.66, 18.9], [-0.003, 3.726, 19.515], [0.004, 3.722, 16.317], [-1.618, 4.647, 22.111], [-1.613, 4.651, 24.095], [0.01, 3.737, 24.728], [0.011, 3.732, 21.48], [3.227, 1.85, 16.935], [3.226, 1.862, 18.916], [4.864, 0.94, 19.528], [4.847, 0.936, 16.305], [3.23, 1.865, 22.1], [3.229, 1.86, 24.067], [4.83, 0.922, 24.721], [4.835, 0.928, 21.505], [1.615, 4.669, 16.932], [1.606, 4.661, 18.914], [3.234, 3.742, 19.522], [3.227, 3.722, 16.309], [1.617, 4.661, 22.106], [1.619, 4.655, 24.074], [3.225, 3.716, 24.724], [3.218, 3.721, 21.501], [0.0, 1.861, 27.298], [0.0, 1.881, 29.262], [1.59, 0.932, 29.916], [1.609, 0.937, 26.69], [-1.611, 4.668, 27.31], [-1.606, 4.66, 29.289], [-0.003, 3.726, 29.904], [0.004, 3.722, 26.706], [3.227, 1.85, 27.324], [3.226, 1.862, 29.306], [4.864, 0.94, 29.918], [4.847, 0.936, 26.694], [1.615, 4.669, 27.322], [1.606, 4.661, 29.303], [3.234, 3.742, 29.911], [3.227, 3.722, 26.699]]}, "superlattice_after_relaxing": {"cell_A": [[6.456, 0.0, 0.0], [-3.228, 5.591, 0.0], [0.0, 0.0, 31.223]], "symbols": ["Zn", "O", "Zn", "O", "Zn", "O", "Zn", "O", "Zn", "O", "Zn", "O", "Zn", "O", "Zn", "O", "Zn", "O", "Zn", "O", "Zn", "O", "Zn", "O", "Zn", "O", "Zn", "O", "Zn", "O", "Zn", "O", "Zn", "O", "Zn", "O", "Zn", "O", "Zn", "O", "Zn", "O", "Zn", "O", "Zn", "O", "Zn", "O", "Mg", "O", "Zn", "O", "Zn", "O", "Zn", "O", "Zn", "O", "Mg", "O", "Zn", "O", "Zn", "O", "Zn", "O", "Zn", "O", "Mg", "O", "Zn", "O", "Zn", "O", "Zn", "O", "Mg", "O", "Zn", "O", "Mg", "O", "Zn", "O", "Zn", "O", "Mg", "O", "Zn", "O", "Zn", "O", "Zn", "O", "Zn", "O"], "positions_A": [[0.002, 1.881, 1.29], [-0.003, 1.867, 3.265], [1.611, 0.934, 3.891], [1.613, 0.941, 0.657], [-0.009, 1.857, 6.501], [-0.012, 1.852, 8.482], [1.601, 0.92, 9.118], [1.605, 0.926, 5.87], [-0.009, 1.853, 11.74], [-0.007, 1.856, 13.722], [1.616, 0.921, 14.34], [1.603, 0.921, 11.1], [-1.607, 4.665, 1.286], [-1.616, 4.661, 3.262], [-0.003, 3.73, 3.893], [0.002, 3.736, 0.636], [-1.623, 4.653, 6.501], [-1.625, 4.648, 8.483], [-0.012, 3.715, 9.117], [-0.009, 3.722, 5.872], [-1.623, 4.647, 11.731], [-1.62, 4.649, 13.711], [-0.005, 3.727, 14.349], [-0.009, 3.715, 11.099], [3.229, 1.872, 1.281], [3.225, 1.866, 3.259], [4.838, 0.934, 3.891], [4.847, 0.941, 0.658], [3.219, 1.857, 6.502], [3.216, 1.851, 8.483], [4.831, 0.92, 9.117], [4.833, 0.926, 5.87], [3.219, 1.853, 11.727], [3.223, 1.857, 13.705], [4.828, 0.92, 14.342], [4.835, 0.921, 11.099], [1.611, 4.665, 1.285], [1.61, 4.661, 3.262], [3.224, 3.729, 3.89], [3.23, 3.738, 0.656], [1.605, 4.653, 6.501], [1.602, 4.648, 8.482], [3.216, 3.716, 9.114], [3.219, 3.722, 5.869], [1.605, 4.648, 11.73], [1.608, 4.65, 13.709], [3.221, 3.718, 14.344], [3.219, 3.717, 11.095], [-0.002, 1.853, 16.926], [-0.001, 1.887, 18.882], [1.591, 0.936, 19.534], [1.604, 0.934, 16.315], [-0.0, 1.879, 22.12], [0.011, 1.87, 24.101], [1.637, 0.932, 24.706], [1.627, 0.945, 21.508], [-1.612, 4.663, 16.934], [-1.603, 4.662, 18.911], [-0.006, 3.728, 19.526], [-0.002, 3.709, 16.326], [-1.605, 4.655, 22.105], [-1.6, 4.657, 24.085], [0.022, 3.742, 24.722], [0.027, 3.743, 21.481], [3.226, 1.849, 16.946], [3.227, 1.866, 18.924], [4.864, 0.941, 19.536], [4.848, 0.932, 16.317], [3.242, 1.873, 22.096], [3.24, 1.864, 24.055], [4.842, 0.928, 24.71], [4.843, 0.933, 21.51], [1.608, 4.662, 16.944], [1.599, 4.66, 18.923], [3.232, 3.747, 19.529], [3.224, 3.721, 16.32], [1.632, 4.67, 22.109], [1.63, 4.661, 24.066], [3.238, 3.721, 24.71], [3.226, 3.727, 21.505], [0.01, 1.862, 27.297], [0.006, 1.894, 29.256], [1.604, 0.945, 29.901], [1.615, 0.942, 26.681], [-1.6, 4.671, 27.304], [-1.595, 4.667, 29.284], [0.008, 3.739, 29.902], [0.013, 3.719, 26.698], [3.237, 1.857, 27.306], [3.234, 1.875, 29.282], [4.864, 0.946, 29.902], [4.862, 0.943, 26.683], [1.624, 4.673, 27.307], [1.609, 4.668, 29.285], [3.235, 3.749, 29.897], [3.239, 3.73, 26.683]]}, "run_times": ["r²SCAN+rVV10 relaxation of a strained layer in VASP, 2 runs (4 to 32 atoms): 170 to 2,241 s each on 16 vCPUs (Intel Xeon).", "r²SCAN and HSE06 levels of a strained layer in VASP, 2 runs (4 to 32 atoms): 267 to 2,809 s each on 16 vCPUs (Intel Xeon).", "r²SCAN levels of a strained layer, without and with spin–orbit coupling, in VASP, 2 runs (4 to 32 atoms): 101 to 1,026 s each on 16 vCPUs (AMD EPYC).", "r²SCAN relaxation of the superlattice in VASP, 2 runs (96 atoms): 1,403 to 2,500 s each on 60 vCPUs (AMD EPYC, Intel Xeon)."]}